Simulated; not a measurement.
{"formula": "CaAlSn", "space_group": "Pnma", "property": "Bader charges", "method": {"name": "r²SCAN, with Bader's analysis of the density", "program": "our DFT code", "known_error": "In our tests on over 100 crystals, our DFT code's and VASP's mean charges of an element differed by 0.01 e in the median, and by about 0.3 e at most, in perchlorates, where our DFT code's match a calculation with all the electrons."}, "notes": ["A Bader charge is not an oxidation state: in a salt it's usually smaller, and in an alloy it also counts how the atoms share the space.", "Our own script averages the atoms' charges, and gives any maximum of the density on a bond between two like atoms of a non-metal or metalloid to those atoms.", "Electrons between the atoms, as in an electride, count as an atom's unless the density has a maximum there.", "The values leave out spin–orbit coupling."], "caution": "The crystal's structure or ground state is in some doubt; see the notes after the results.", "values": {"mean_charges_e": {"Ca": 1.33, "Al": 0.4, "Sn": -1.73}, "mean_basin_volumes_Å3": {"Ca": 15.2, "Al": 20.4, "Sn": 39.5}}, "structure": {"cell": {"a": 7.392, "b": 4.56, "c": 8.917}, "sites": [["Ca", "4c", 0.0111, 0.25, 0.1841], ["Al", "4c", 0.1675, 0.25, 0.5836], ["Sn", "4c", 0.2851, 0.25, 0.9014]], "relaxed_in": "r²SCAN", "starting_structure": "a calculated one from the Alexandria database"}, "ground_state": {"method": "r²SCAN", "program": "our DFT code", "energy_above_hull_meV_per_atom": 70, "magnetic_order": "none"}, "notes_on_the_results": {"notes": ["The remaining notes are on the crystal's structure and ground state.", "Another structure of this formula, one built by analogy with a form of CaGaSn, in space group P6_3/mmc, lies 59 meV per atom below the crystal."]}, "run_times": {"this_property": ["Our DFT code, r²SCAN single point with Bader charges (12 atoms, 320 k-points): 9 s on 16 vCPUs (AMD EPYC)."]}}